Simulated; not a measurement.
{"formula": "TlUO3Cl", "space_group": "P2_1/m", "property": "refractive index and optical absorption", "method": {"name": "r²SCAN+rVV10 by independent particles, moved to HSE06's gap, without excitons, local fields, phonons or spin–orbit coupling", "program": "dft", "known_error": "In our tests on 54 crystals with direct gaps over 1.2 eV, it missed the refractive index measured below the gap by 3% on average, while Abbe numbers were about a quarter too high, and absorption near the edge was often only half the measured."}, "notes": ["The onsets share the error of HSE06's gap.", "In our tests on five halides of Tl or Pb, HSE06's gap with the coupling was 0.4 to 1.0 eV narrower than the measured one.", "Coordinates of k are in the reciprocal axes of the conventional cell.", "The remaining notes are on the crystal's structure and ground state.", "Where empty 5f levels set the gap, that in r²SCAN+rVV10 can be far narrower than a hybrid functional's, and we haven't tested it against measurement.", "With spin–orbit coupling a gap in r²SCAN+rVV10 is usually too narrow, so it needn't be nearer the real one than the gap without."], "caution": "Some of these results are doubtful; see the notes after them.", "values": {"refractive_index_at_long_wavelengths": 2.04, "electronic_permittivity": 4.15, "refractive_index_at_589_nm": 2.1, "refractive_index_at_589_nm_by_polarisation": {"at 34° from c": 2.04, "at 20° from a": 2.11, "along b": 2.15}, "birefringence_at_long_wavelengths": 0.094, "birefringence_at_589_nm": 0.114, "abbe_number": 20, "onset_of_direct_absorption_at_1_per_μm_eV": 3.57, "onset_above_band_gap_eV": 0.11, "onset_of_direct_absorption_at_10_per_μm_eV": 4.07, "direct_absorption_at_589_nm_per_μm": 0, "efficiency_of_an_ideal_solar_cell_0.5_μm_thick_by_direct_absorption_percent": 1.0}, "structure": {"cell": {"a": 7.295, "b": 4.083, "c": 8.34, "beta": 104.4}, "sites": [["Tl", "2e", 0.1439, 0.25, 0.2434], ["U", "2e", 0.3765, 0.25, 0.8196], ["O", "2e", 0.1547, 0.25, 0.8859], ["O", "2e", 0.5531, 0.25, 0.0867], ["O", "2e", 0.588, 0.25, 0.7411], ["Cl", "2e", 0.7911, 0.25, 0.4274]], "relaxed_in": "r²SCAN+rVV10", "starting_structure": "a calculated one, made by putting other elements into a structure from the Materials Project or the Crystallography Open Database and relaxing it with the learned potential PET-OMat"}, "ground_state": {"method": "r²SCAN+rVV10", "program": "dft", "energy_above_hull_meV_per_atom": 14, "magnetic_order": "none"}, "notes_on_the_results": {"notes": ["Every transition is moved up by 1.55 eV, which makes the least direct gap 3.47 eV, as in HSE06. That is also its band gap, to within 0.02 eV.", "The transition across r²SCAN+rVV10's least direct gap, at the zone-boundary point k = (0.5, 0, −0.5), is forbidden or nearly so: its Kane energy 2|p|²/m is under 0.01 eV. The first transition at that point whose mean Kane energy is 1 eV or more lies 0.70 eV higher.", "Some polarisation reaches 1 per μm at 3.55 eV, and at 4.30 eV all of them do, a spread of 0.75 eV. The first polarisation lies along b and the last at 18° from a, 90° apart.", "Up to 10 eV, the mean ε₂, smoothed by 0.1 eV, has peaks of 3.0 at 4.3 eV, 2.5 at 5.5 eV and 5.6 at 8.5 eV.", "With an empty 5f shell, the real absorption can begin far under HSE06's gap. UO₃'s begins about 1 eV under it (Wei et al., Chem. Sci. 16, 6744, 2025), and uranyl salts absorb from 2.5 eV (Skrodzki et al., Sci. Rep. 8, 11629, 2018), though our HSE06 gives UO₂F₂ a gap of 5.0 eV. If p, d or f levels of Tl and uranium form a band edge, spin–orbit coupling mixes them, which can brighten a weak or forbidden transition, though not one that parity forbids, and can shrink the spread between polarisations. r²SCAN+rVV10 misplaces the f levels of uranium, so the transitions from or to them are unreliable.", "Spin–orbit coupling, which is left out, narrows the least direct gap by 0.40 eV, and may move the onsets by as much. A solar cell's efficiency could be far from this one.", "A uranyl group also absorbs light from about 2.5 eV (Skrodzki et al., 2018, Sci. Rep. 8, 11629), by an excitation within the group, which a band gap leaves out."]}, "run_times": {"this_property": ["HSE06 single point with band energies (12 atoms, 50 k-points, bands at 6 k-points): 1.9 min on 16 vCPUs (AMD EPYC).", "r²SCAN+rVV10 single point with independent-particle optics (12 atoms, 72 k-points, 36-point k-mesh for the optics, 123 bands, k·p interpolation between the k-points): 55 s on 4 vCPUs (AMD EPYC).", "r²SCAN+rVV10 single point with independent-particle optics (12 atoms, 72 k-points, 1 k-point for the optics, 44 empty bands): 32 s on 4 vCPUs (Intel Xeon).", "Together these used 36 vCPU-minutes."]}}